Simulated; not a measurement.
{"title": "Further dissociation, on bare monoclinic HfO₂(-111): first AlMe₃ monomer dissociates at its bond to Me; and in this step the fragment gives Me to the face", "sort": "further dissociation", "process": "Steps of this sort occur in chemical vapour and atomic layer deposition. These molecules and this surface are one of many combinations that were calculated for comparison, and need not be a working process.", "equation": "AlMe₂* → AlMe* + Me*", "notation": "A star marks what is bound to the surface. Me is methyl.", "surface": "bare monoclinic HfO₂(-111), carrying the product of AlMe₃ → AlMe₂* + Me*. Its Al atom is bonded to two O of the face's own", "molecules": ["AlMe₃, trimethylaluminium (TMA)"], "series": [{"series": "on several surfaces: first AlMe₃ monomer dissociates at its bond to Me; and in this step the fragment gives Me to the face", "what_changes": "the surface", "here": "bare monoclinic HfO₂(-111)"}, {"series": "on bare monoclinic HfO₂(-111): first MMe₃ dissociates at its bond to Me; and in this step the fragment gives Me to the face", "what_changes": "the central atom M", "here": "Al"}, {"series": "on bare monoclinic HfO₂(-111): AlMe₃ monomer loses one Me after another, the first as it arrives from the gas", "what_changes": "the number of ligands already lost", "here": 1}], "method": {"slab": "The slab was cut from the bulk crystal, with 3 trilayers, of which the lowest is held. Its back is bare and relaxed. The cell has r²SCAN+rVV10's own lattice constants. For this record DFT relaxed all but the 36 held atoms of the slab's 121 (AlHf₃₆C₃H₉O₇₂), in a periodic cell of 11.87 by 12.09 Å at 114° (1.31 nm²) that is 25 Å high. Any DFT that went into making the slab beforehand, as for its lattice constants, was done in our DFT code, another plane-wave PAW code.", "dft": "Plane-wave PAW DFT in VASP 6.6.1, with a cutoff of 500 eV, the Γ point alone, Gaussian smearing of 0.01 eV and a dipole correction. The PAW datasets are VASP's Al, C_GW_new, H_GW, Hf_sv_GW and O_GW_new, whose projectors are applied in real space on slabs. Structures were converged on r²SCAN+rVV10's own forces, to 0.03 eV/Å unless a doubt says otherwise, by our optimiser, in which a learned potential only chooses the next point. Each energy is then a single point from a fresh start, with its total moment held at a whole number. Where a closed shell on a slab had orbitals that polarise easily, or a narrow gap, a start with opposed moments was tried too, and a triplet if that won, if the gap was narrow or, in r²SCAN+rVV10, if one atom had filled and empty levels close together. A molecule with a small gap was tried at other total moments. Other methods began from r²SCAN+rVV10's moments, and on a slab kept an open shell's total. The lowest state is given, and that search can miss a lower one. The values in HSE06-D3(BJ), rev-vdW-DF2 and RPBE are such single points on r²SCAN+rVV10's structures, and not those methods' own minima or saddles. RPBE has no dispersion term, so can put a state that dispersion binds, as it does a large adsorbed molecule, far too high. Short launches in RPBE start each run, seed its spins, and print the charges of r²SCAN+rVV10's orbitals, which they then hold still. Their energies and forces, of which VASP can warn, aren't used.", "search": "Paths were searched with the potential PET-MAD (PET-MAD-S 1.6, learned from r²SCAN without spin), with D3(BJ) added. From 12 choices of reacting atoms it relaxed 221 poses with the bonds half made, tried to climb from 34 of them to saddles, and drove the bonds from 20 other starts, and found 24 paths, repeats included. A second learned potential made 176 further searches for saddles. The path that is given began as the second potential's proposal. 4 of the lowest paths were then tried in DFT. The record gives one that runs downhill from the gas if there is one, and otherwise the lowest, preferring those without side reactions. Each saddle has a negative curvature in DFT, and was followed down on both sides. A lower path, or another reaction altogether, may exist.", "zero_point_terms": "They are harmonic, from the vibrations of 19 atoms at and around the reacting bonds, with all the others held. Each is for r²SCAN+rVV10's own states, and needn't suit a method whose value is between others. DFT's are from central differences of 0.03 Å, which soften the turning of an X–H, so that a free H₂'s or HF's reads up to about 200i cm⁻¹. "}, "known_errors": ["This sort of step hasn't been checked against measurements. Where 17 of our saddles' energies from the gas were set against experiments, mostly for small molecules on silicon and metals, r²SCAN+rVV10 was off by 0.38 eV on average (70% of their mean size), and too low in 16. On the same structures the error was 0.30 eV (55%) in rev-vdW-DF2, 0.28 eV (51%) in RPBE. These checks, and any counts of repeated searches, are from calculations in our DFT code, another code. On our DFT code's structures for 81 cases, VASP's barriers and energies differed from that code's by a mean 0.016 eV in r²SCAN+rVV10 (1.4% of their mean size), by 0.009 eV or less in HSE06-D3(BJ) and RPBE (under 1%), and by 0.031 eV in rev-vdW-DF2 (3%). In the 38 quickest of 64 cases that were repeated whole, r²SCAN+rVV10's values differed by a median 0.013 eV (1%). But three of those searches ended with another path or site, and had values up to fourfold, or 1.5 eV, apart.", "In 97 random steps of this kind, searched with one potential, a second search with twice the tries found a path more than 0.1 eV lower, or one with no barrier, in 16, where barriers averaged 0.9 eV. Three slower ones hadn't ended, and neither search can find a mechanism that wasn't among its routes.", "In our DFT code, a finer k-mesh moved barriers and reaction energies by under 0.01 eV on average (under 1%), and by 0.17 eV at most.", "Energies are electronic ones, extrapolated to no smearing, with no zero-point, thermal or entropy terms and no spin–orbit coupling. They hold for this slab and coverage, and the slab's size wasn't varied for this case."], "reacting_bonds": {"site_and_mechanism": "towards a Hf atom bonded to six O, with the Al brought to an O atom bonded to three Hf (as the search began, since a pair that it drew together doesn't meet on the path)", "bonds_to_form": ["C114–Hf88"], "bonds_to_break": ["Al109–C114"], "pairs_that_the_search_drew_together": ["Al109–O102"]}, "outcome": "One saddle was found on the path.", "values": [{"quantity": "barrier", "definition": "The energy of the saddle less that of the surface before the step.", "eV": {"r²SCAN+rVV10": 0.84, "HSE06-D3(BJ)": 0.91, "rev-vdW-DF2": 0.85, "RPBE": 1.05}, "agreement": "The slab's 3 methods with dispersion span 0.07 eV, or 8% of r²SCAN+rVV10's value.", "zero_point_term_to_add_eV": {"r²SCAN+rVV10": -0.04}}, {"quantity": "reverse barrier", "definition": "The energy of the saddle less that of the path's end.", "eV": {"r²SCAN+rVV10": 0.01, "HSE06-D3(BJ)": 0.02, "rev-vdW-DF2": 0.01, "RPBE": 0.02}, "agreement": "The slab's 3 methods with dispersion span 0.01 eV.", "zero_point_term_to_add_eV": {"r²SCAN+rVV10": -0.01}}, {"quantity": "reaction energy", "definition": "The energy of the path's end less that of the surface before the step. It's negative where the step releases energy. The product is the minimum in which this path ends, and may not be the lowest.", "eV": {"r²SCAN+rVV10": 0.83, "HSE06-D3(BJ)": 0.89, "rev-vdW-DF2": 0.84, "RPBE": 1.03}, "agreement": "The slab's 3 methods with dispersion agree on the sign, and span 0.06 eV, or 7% of r²SCAN+rVV10's value. RPBE, without dispersion, has the same sign as r²SCAN+rVV10.", "zero_point_term_to_add_eV": {"r²SCAN+rVV10": -0.03}}, {"quantity": "reaction energy to the lowest product found", "definition": "The same equation's energy, to the lowest product of a separate search over sites and conformers, which a learned potential proposed and DFT relaxed. No path to that product was calculated. This case's series take this value. Its route or site, before it relaxed: towards a Hf atom bonded to six O, with the Al brought to an O atom bonded to three Hf. In it Hf99 is bonded to O106, O96, O75, O78, O105 and C118; O102 is bonded to Al109, Hf92 and Hf89; Al109 is bonded to O107, O102, O104 and C114; C118 is bonded to H120, H121, H119, Hf89 and Hf99.", "eV": {"r²SCAN+rVV10": 0.7, "HSE06-D3(BJ)": 0.72, "rev-vdW-DF2": 0.74, "RPBE": 0.93}, "agreement": "The slab's 3 methods with dispersion agree on the sign, and span 0.04 eV, or 6% of r²SCAN+rVV10's value. RPBE, without dispersion, has the same sign as r²SCAN+rVV10."}], "rate_constants": {"about": "log₁₀ of rates in s⁻¹ over one saddle at one site, by harmonic transition-state theory. Each takes its method's energies, and r²SCAN+rVV10's quantum vibrations of the atoms that the zero-point terms cover, with those under 50 cm⁻¹ raised to that. The spread is that of the methods with dispersion. It isn't the whole error, since tunnelling, other paths, anharmonic motion and the other atoms' entropy are left out. None is given where a barrier is too low for the theory, or from a molecule that the method binds by under 3kT. They haven't been checked against measurements, and aren't rates of growth or etching.", "tables": [{"of": "From the surface before the step over the saddle.", "rates": [{"celsius": 100, "log10_per_second": {"r²SCAN+rVV10": 1.3, "HSE06-D3(BJ)": 0.3, "rev-vdW-DF2": 1.1, "RPBE": -1.5}, "spread_in_decades": 1.0}, {"celsius": 200, "log10_per_second": {"r²SCAN+rVV10": 3.6, "HSE06-D3(BJ)": 2.9, "rev-vdW-DF2": 3.5, "RPBE": 1.4}, "spread_in_decades": 0.7}, {"celsius": 300, "log10_per_second": {"r²SCAN+rVV10": 5.1, "HSE06-D3(BJ)": 4.5, "rev-vdW-DF2": 5.0, "RPBE": 3.3}, "spread_in_decades": 0.6}, {"celsius": 400, "log10_per_second": {"r²SCAN+rVV10": 6.2, "HSE06-D3(BJ)": 5.7, "rev-vdW-DF2": 6.1, "RPBE": 4.6}, "spread_in_decades": 0.5}]}]}, "notes": ["HSE06-D3(BJ)'s exact exchange is on VASP's coarser grid (PRECFOCK = Fast). "], "states": {"about": "All of these are r²SCAN+rVV10's, unless a key names another method. An atom's number is its place in the cell, and a bonded neighbour is any atom within about 1.3 times the sum of the covalent radii, which at a saddle can be a mere contact. Energies count from the surface before the step, with any arriving gas far away. An imaginary wavenumber is from DFT's curvature along a direction that the optimiser's model gave, so its size is roughly a lower limit. Stiff vibrations are the harmonic ones above 1300 cm⁻¹, of the atoms around the reacting bonds alone. A slab's gap and edges are those of the whole thin slab at its k-points, surface states and underside included, so they aren't the material's own. The dipole is the whole cell's, and is positive where its positive end is on top. Bader's charges are from VASP's smooth valence density, in basins that critic2 found, and in tests lay up to 0.23 e from those of our DFT code (about 6% of Si's, and 10% of H's). ", "in_order": [{"state": "the surface before the step", "is": "a minimum", "energy_eV": 0.0, "lengths_Å": {"C114–Hf88": 4.26, "Al109–C114": 1.96, "Al109–O102": 3.98}, "stiff_vibrations_per_cm": [1423, 1438, 2971, 3041, 3070], "bonded_neighbours_Å": {"Hf88": "O96 2.03, O67 2.09, O79 2.10, O101 2.11, O86 2.11, O77 2.16", "O102": "Hf89 2.11, Hf92 2.17, Hf99 2.25", "Al109": "O107 1.81, O104 1.93, C114 1.96, C118 1.97", "C114": "H115 1.10, H116 1.10, H117 1.10, Al109 1.96"}, "bader_charges_e": {"Hf88": 2.62, "O102": -1.34, "Al109": 2.36, "C114": -0.56}, "gap_eV": {"r²SCAN+rVV10": 3.2, "HSE06-D3(BJ)": 4.17}, "band_edges_from_the_vacuum_eV": {"r²SCAN+rVV10": {"highest_filled": -6.02, "lowest_empty": -2.81}, "HSE06-D3(BJ)": {"highest_filled": -6.59, "lowest_empty": -2.42}}, "dipole_e_Å": -0.34}, {"state": "the path's start", "is": "a minimum", "energy_eV": 0.0, "lengths_Å": {"C114–Hf88": 4.24, "Al109–C114": 1.96, "Al109–O102": 3.98}}, {"state": "the saddle", "is": "a saddle", "energy_eV": 0.84, "lengths_Å": {"C114–Hf88": 2.41, "Al109–C114": 2.48, "Al109–O102": 4.22}, "angles_deg": {"Al109–C114–Hf88": 118}, "stiff_vibrations_per_cm": [1421, 1485, 2847, 2956, 2975], "bonded_neighbours_Å": {"Hf88": "O96 2.05, O86 2.15, O77 2.17, O79 2.17, O101 2.17, O67 2.27, C114 2.41", "O102": "Hf89 2.10, Hf92 2.18, Hf99 2.33", "Al109": "O107 1.74, O104 1.79, C118 1.92, C114 2.48", "C114": "H115 1.11, H117 1.11, H116 1.12, Hf88 2.41, Al109 2.48"}, "bader_charges_e": {"Hf88": 2.6, "O102": -1.35, "Al109": 2.38, "C114": -0.55}, "gap_eV": {"r²SCAN+rVV10": 3.33, "HSE06-D3(BJ)": 4.32}, "dipole_e_Å": 0.08}, {"state": "the path's end", "is": "a minimum", "energy_eV": 0.83, "lengths_Å": {"C114–Hf88": 2.38, "Al109–C114": 2.63, "Al109–O102": 4.13}, "stiff_vibrations_per_cm": [1424, 1484, 2855, 2957, 2993], "bonded_neighbours_Å": {"Hf88": "O96 2.05, O86 2.15, O79 2.17, O101 2.17, O77 2.18, O67 2.29, C114 2.38", "O102": "Hf89 2.10, Hf92 2.17, Hf99 2.33", "Al109": "O107 1.73, O104 1.79, C118 1.92", "C114": "H115 1.10, H117 1.11, H116 1.11, Hf88 2.38"}, "bader_charges_e": {"Hf88": 2.6, "O102": -1.35, "Al109": 2.37, "C114": -0.49}, "gap_eV": {"r²SCAN+rVV10": 3.34, "HSE06-D3(BJ)": 4.32}, "dipole_e_Å": 0.09}]}, "structures": {"about": "Positions in Å of the reacting groups and the atoms that hold them, with the vacuum along +z. The slab is periodic in its plane, so two bonded atoms may be printed a cell apart. The minima and saddles are r²SCAN+rVV10's.", "the path's start": "O67 1.62 5.61 11.28; O77 3.23 7.30 12.62; O79 2.42 3.69 12.82; O86 0.87 7.45 13.62; Hf88 1.99 5.69 13.33; Hf89 2.65 13.02 13.32; Hf92 5.11 10.60 13.61; O96 0.10 5.13 13.83; Hf99 -1.19 3.47 13.86; O101 3.87 5.28 14.21; O102 4.54 12.62 14.16; O104 3.81 9.12 14.49; O107 1.27 9.96 14.79; Al109 2.63 9.61 15.93; C114 2.40 7.92 16.91; H115 2.13 7.08 16.25; H116 1.59 7.98 17.65; H117 3.30 7.62 17.46; C118 3.30 11.22 16.83", "the saddle": "O67 1.64 5.62 11.27; O77 3.28 7.34 12.64; O79 2.42 3.74 12.87; O86 0.79 7.51 13.25; Hf88 2.03 5.78 13.50; Hf89 2.67 13.01 13.32; Hf92 5.14 10.61 13.60; O96 0.11 5.20 13.90; Hf99 -1.16 3.52 13.86; O101 4.04 5.23 14.13; O102 4.53 12.61 14.21; O104 3.83 9.14 14.57; O107 1.27 9.81 14.82; Al109 2.57 9.24 15.83; C114 2.24 6.78 15.68; H115 1.91 5.85 16.18; H116 1.45 7.47 16.08; H117 3.18 6.96 16.24; C118 2.94 9.66 17.67", "the path's end": "O67 1.64 5.62 11.27; O77 3.28 7.34 12.65; O79 2.42 3.74 12.87; O86 0.79 7.51 13.27; Hf88 2.04 5.77 13.51; Hf89 2.67 13.01 13.31; Hf92 5.14 10.62 13.59; O96 0.11 5.20 13.89; Hf99 -1.16 3.52 13.86; O101 4.05 5.22 14.12; O102 4.52 12.61 14.22; O104 3.82 9.18 14.59; O107 1.26 9.84 14.82; Al109 2.57 9.36 15.85; C114 2.24 6.75 15.67; H115 1.96 5.92 16.34; H116 1.47 7.52 15.94; H117 3.22 7.04 16.10; C118 2.92 9.79 17.69"}, "run_times": ["search for the lowest product with the learned potential PET-MAD and D3(BJ), 2 runs (121 atoms): 515 to 548 s each on 16 vCPUs (AMD EPYC).", "first guesses at the step's saddles with the learned potential PET-MAD and D3(BJ), 2 runs (121 atoms): 396 to 535 s each on 16 vCPUs (Intel Xeon).", "relaxations with a learned potential, and not DFT, 2 runs (121 atoms): 37 to 61 s each on one shared H100.", "checks of the proposed structures with the learned potential PET-MAD and D3(BJ), 3 runs (121 atoms): 27 to 214 s each on 8 vCPUs (AMD EPYC, Intel Xeon).", "r²SCAN+rVV10 relaxation in VASP, with the learned potential PET-MAD choosing the steps, 11 runs (108 to 121 atoms): 492 to 2,786 s each on 32 vCPUs (AMD EPYC, Intel Xeon).", "r²SCAN+rVV10 single point in VASP, after a rough start in RPBE, 14 runs (108 to 121 atoms): 331 to 1,094 s each on 32 vCPUs (AMD EPYC, Intel Xeon).", "r²SCAN+rVV10 relaxation of a molecule in VASP, with the learned potential PET-MAD choosing the steps (13 atoms): 1,055 s on 8 vCPUs (AMD EPYC).", "r²SCAN+rVV10 single point of a molecule in VASP, after a rough start in RPBE (13 atoms): 161 s on 8 vCPUs (AMD EPYC).", "search for the step's paths with the learned potential PET-MAD and D3(BJ) (121 atoms): 5,087 s on 16 vCPUs (Intel Xeon).", "searches for saddles and their ends with a learned potential, and not DFT, 3 runs (121 atoms): 28 to 137 s each on one shared H100.", "turning groups about their bonds, with no energies: 4 s on 4 vCPUs (AMD EPYC).", "r²SCAN+rVV10 search for saddles and their ends in VASP, with the learned potential PET-MAD choosing the steps (121 atoms): 4,148 s on 32 vCPUs (AMD EPYC).", "rev-vdW-DF2 single point in VASP, after a rough start in RPBE, 4 runs (121 atoms): 423 to 798 s each on 16 vCPUs (AMD EPYC, Intel Xeon).", "RPBE single point in VASP, after a rough start in RPBE, 4 runs (121 atoms): 326 to 942 s each on 16 vCPUs (AMD EPYC, Intel Xeon).", "HSE06-D3(BJ) single point in VASP, after a rough start in RPBE, 4 runs (121 atoms): 1,176 to 3,366 s each on 32 vCPUs (AMD EPYC).", "r²SCAN+rVV10 force constants by finite differences in VASP, 3 runs (121 atoms): 9,270 to 16,897 s each on 32 vCPUs (AMD EPYC)."]}